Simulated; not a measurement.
{"formula": "Ag2CdSnSeS3", "space_group": "Cm", "property": "point defect", "of": {"defect": "Ni on Sn's site"}, "method": {"name": "HSE06 supercell at one k-point, with the atoms held where r²SCAN+rVV10 left them after a search in PBEsol, and corrected for its size", "program": "VASP 6.6.1, with our DFT code for the band gap and the permittivities, our DFT code for the step to the valence-band top, and pydefect 0.10.1 for the correction", "known_error": "Twelve levels of V to Ni in five semiconductors, none an oxide or halide, lay 0.2 eV too near the valence band on average and up to 0.75. Any check of this hybrid's levels against measurement, here or in the notes, used r²SCAN's step from the supercell's highest filled level to the valence-band top. None was repeated with the hybrid's own step, which is used here. That step is calculated in our DFT code, and is taken to be the same in VASP."}, "notes": ["Only the nearest neighbours are listed, so longer bonds may be left out.", "The remaining notes are on the crystal's structure and ground state.", "r²SCAN+rVV10 puts Cu's and Ag's filled d levels too high, so such a compound's gap is typically 0.6 to 1.1 eV too narrow, and can close."], "caution": "Some of these results are doubtful; see the notes after them.", "values": {"host_band_gap_eV": 1.13, "stable_charges": null, "transition_levels": [{"charges": "0/-1", "above_valence_band_eV": 0.16, "below_conduction_band_eV": 0.96}, {"charges": "-1/-2", "above_valence_band_eV": 0.91, "below_conduction_band_eV": 0.22}]}, "structure": {"cell": {"a": 8.214, "b": 8.092, "c": 7.252, "beta": 124.16}, "sites": [["Ag", "4b", 0, 0.2295, 0], ["Cd", "2a", 0.4849, 0, 0.481], ["Sn", "2a", 0.9853, 0, 0.4856], ["Se", "2a", 0.3576, 0, 0.7452], ["S", "2a", 0.8603, 0, 0.7182], ["S", "4b", 0.3681, 0.261, 0.2417]], "relaxed_in": "r²SCAN+rVV10", "starting_structure": "a calculated one from the Open Quantum Materials Database"}, "ground_state": {"method": "r²SCAN+rVV10", "program": "our DFT code", "energy_above_hull_meV_per_atom": 23, "magnetic_order": "none"}, "notes_on_the_results": {"notes": ["Charges from +2 to −4 were calculated, in a supercell of 48 atoms whose images lie 10.9 Å apart. There, at one mean-value k-point, away from Γ, VASP relaxed 32 defect structures with PBEsol, and then, with r²SCAN+rVV10, the best at each charge that the defect held. A relaxation stops, often at its first step in the second functional, once it is predicted to gain under 4 meV more in the first or 8 meV in the second, and that gain is counted. One that runs out of steps may have up to 50 meV left. The size correction (after Kumagai and Oba) uses a static permittivity of 9.0 to 10.1 by axis, from our DFT code's perturbation theory with r²SCAN. That functional gives this crystal a direct gap of only 0.52 eV, so the permittivity is a rough one, from a coarse k-mesh that avoids the points of high symmetry.", "VASP then ran HSE06 on five of the defect's structures and on the perfect cell, with the atoms held. Those are the states that were stable in r²SCAN or might become so, and the hybrid hasn't tested any other charge. The valence-band top is the perfect cell's highest level, moved by HSE06's own step from its k-point to the true top, and the gap of 1.1 eV is HSE06's by our DFT code. These values leave out spin–orbit coupling, which hardly changes the ground state's gap. The step from the perfect cell's highest filled level to the valence-band top is 0.20 eV, by two HSE06 runs in our DFT code on r²SCAN+rVV10's structures: the perfect supercell at its one k-point, and the crystal's own cell on a k-mesh. Having only one k-point shifts that level, usually downwards through the exact exchange, and counting the step from it cancels that error.", "The level (0/−1) lies 0.16 eV above the valence-band top and 0.96 eV below the conduction-band bottom. (−1/−2) lies 0.91 eV above the valence-band top and 0.22 eV below the conduction-band bottom. It isn't known whether the defect can turn positive.", "Counting from the valence-band top, the study from r²SCAN+rVV10's energies, in the same gap, has (+1/0) at 0.08 eV; (0/−1) at 0.53 eV. Not all of that study's levels are settled.", "At a charge of −2, with two unpaired electrons and 85% of the atoms' spin on one Ni, it has 3 S at 2.24 Å and 1 Se at 2.40 Å, where Sn had 3 S at 2.42 Å and 1 Se at 2.54 Å. At a charge of −1, with three unpaired electrons and 63% of the atoms' spin on one Ni, it has 3 S at 2.21 Å and 1 Se at 2.36 Å, where Sn had 3 S at 2.42 Å and 1 Se at 2.54 Å. At a charge of 0, with four unpaired electrons and 48% of the atoms' spin on one Ni, it has 3 S at 2.21 Å and 1 Se at 2.34 Å, where Sn had 3 S at 2.42 Å and 1 Se at 2.54 Å.", "Where Ni has a partly filled d or f shell, its levels are less sure, since its structures and spins are r²SCAN's, and a hybrid too can misplace such a shell. That near the conduction-band bottom, and at so high a charge, (−1/−2) may not lie in the gap at all, given the error of the correction for the cell's size.", "With two or more holes, this defect may have a lower structure than the search found, since the atoms around it can then bond or move in more ways than were tried. So the values that this is likeliest to change aren't given, and the others are for the structures that were found."]}, "run_times": {"this_property": ["Our DFT code, r²SCAN single point, 2 runs (8 atoms): 11 s (60 k-points) and 22 s (180 k-points) on 4 vCPUs (AMD EPYC).", "Our DFT code, r²SCAN single point with band energies (8 atoms, 128 k-points, bands at 172 k-points): 14 s on 16 vCPUs (AMD EPYC).", "Our DFT code, r²SCAN single point with band energies, 2 runs (8 atoms): 13 s (100 k-points, bands at 4 k-points) and 18 s (128 k-points, bands at 5 k-points) on 4 vCPUs (AMD EPYC).", "Our DFT code, HSE06 single point with band energies (8 atoms, 75 k-points, bands at 1 k-point): 82 s on 16 vCPUs (AMD EPYC).", "Our DFT code, r²SCAN DFPT permittivity and Born charges with their ground state (8 atoms, 45 k-points): 95 s on 16 vCPUs (AMD EPYC).", "Our DFT code, r²SCAN DFPT Γ-point phonons with their ground state (8 atoms, 45 k-points): 7.3 min on 16 vCPUs (AMD EPYC).", "pydefect, finite-size charge corrections, 41 runs: 1 to 4 s each on 4 vCPUs, summing to 87 s.", "Our DFT code, HSE06 single point of the perfect supercell for the step to the valence-band top (48 atoms, 1 k-point): 89 s on 16 vCPUs (Intel Xeon).", "Our DFT code, HSE06 single point with band edges for the step to the valence-band top (8 atoms, 125 k-points): 37 s on 16 vCPUs (Intel Xeon).", "Its runs, timed or not, include those on the perfect crystal, and the semilocal search for the defect's structures."]}}